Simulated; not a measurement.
{"film": "amorphous HfSiO₄", "guest": "K", "charge": "+1", "method": "Plane-wave PAW DFT in our DFT code, at Γ, in fixed periodic cells with one added atom of the guest. Many starts were proposed by a learned potential, and r²SCAN found every structure here, with a cutoff of 330 eV, coarse grids and a held total spin. Energies are single points at those structures, with a free spin and the program's search for lower electronic states, in r²SCAN, r²SCAN+rVV10 and PBEsol at 570 eV, and in HSE06 and DD-PBE0 at 510 eV. (The cutoffs are smooth, and the program's warnings quote their upper ends, 10% higher.) Another method may prefer another site, spin or path than r²SCAN's. DD-PBE0 is PBE0 with 1/ε∞ of exact exchange, here 0.33. A full shell with a wide gap was tested for a magnetic state only in r²SCAN. There is no spin–orbit coupling, and no thermal or zero-point term. A cell's highest filled and lowest empty Kohn–Sham levels are given where they lie at the guest, shifted for its images, which can put them outside the gap.", "cells": "The film is modelled by 6 periodic cells, with no surface, which were chosen from 8 for a low energy, a wide gap and few dangling bonds. First the learned potential PET-MAD-S 1.6 quenched them from the melt at a median rate of about 70 K/ps, with springs to keep hot anions from pairing. r²SCAN, in an earlier build of our DFT code, then aged each by keeping whichever of over 100 local disturbances lowered it, and r²SCAN+rVV10 relaxed it to zero stress. This record uses 3 of them.", "check_against_measurements": "This film and charge haven't been checked. In the method's main check, which it missed, singly charged ions' barriers in SiO₂ and As₂Se₃ were about a quarter too low. Six looser comparisons were from 56% too low to 31% too high, and four disputed or doubtful measurements were missed by factors of 2 to 9.", "known_errors": "Cells' barriers scatter by a median 21% of their mean. A missed chain leaves a barrier too high, and a missed site too low. Searched twice as hard from another seed, 11 barriers under 2.8 eV moved by a mean of 7% (37% at worst). Higher ones are usually too high: 11 moved by a mean of 12% (39% at worst), mostly downwards. The RPA, at r²SCAN's structures, differed from 113 full shells' barriers by a mean of 4%, and VASP's r²SCAN from 14 barriers by 1%. In cells four times as large, 9 barriers at charge +1 moved by a mean of 1.4%, and 3 other saddles weren't found again. Real films have rarer and deeper traps, and other defects, than a few small cells do.", "film_alone": {"atoms_in_a_cell": {"Hf": 18, "O": 72, "Si": 18}, "density_g_per_cm3": 5.52, "r²SCAN_permittivity_at_Γ_as_a_median_of_three_cells": {"static": 8.7, "optical": 3.03}, "gap_at_Γ_eV": {"r²SCAN": 4.81, "r²SCAN+rVV10": 4.77, "PBEsol": 4.25, "HSE06": 5.96, "DD-PBE0": 7.52}}, "definitions": "A cell's barrier is the highest top on the lowest chain of hops found that takes the guest from its lowest site to a site at least 10 Å away, and counts from the lowest site. The search, in r²SCAN, pulled the guest from the low sites in many directions, ran elastic bands between some of them, converged the saddles that mattered, and relaxed to both sides of each. The other methods were run only at the first site and r²SCAN's one or two highest tops, so they can miss their own highest. It's that atom's own barrier, with no field and no other defect. The charge is the whole cell's, and the barrier has no correction for its images. The film's strain energy is that of its atoms as they stand, with the guest taken away, over the untouched film. Its lasting change compares the last site with the first, each emptied and relaxed. Two of the film's atoms count as bonded up to 0.33 Å over their covalent radii's sum, unless both are Si, Ge, B or P and they share two or more N, O or C neighbours. A bond is listed as broken or made only if their distance also changes by over 0.5 Å, and a metal's contacts with metals, Si or Ge aren't listed.", "this_charge's_mean_energy_over_the_stablest_at_mid-gap_eV": {"r²SCAN": 0.0, "HSE06": 0.0}, "methods_spread_percent_of_r²SCAN's": 12, "methods_agree_on_the_cells'_order": true, "rates": {"about": "log₁₀ of the rate a second of such a move, from each method's mean barrier, with an assumed prefactor of 10¹³ a second, no field, and the film and the charge unchanged. An error of 0.2 eV is 1.5 powers of ten at 400 °C.", "100 °C": {"r²SCAN": -24.5, "r²SCAN+rVV10": -24.0, "PBEsol": -20.8, "HSE06": -25.1, "DD-PBE0": -25.0, "r²SCAN's_slowest_and_fastest_cells": [-28.1, -20.1]}, "400 °C": {"r²SCAN": -7.8, "r²SCAN+rVV10": -7.5, "PBEsol": -5.7, "HSE06": -8.1, "DD-PBE0": -8.0, "r²SCAN's_slowest_and_fastest_cells": [-9.8, -5.3]}}, "by_cell": {"cell 1": {"search": "20 paths that a learned potential proposed, 263 pulls and 5 bands met 63 sites and 51 converged saddles, in 9,683 force calls, of which the last 4,663 gained little or nothing.", "r²SCAN": {"lowest_site": {"film's_bonds_changed": "none", "neighbours_Å": "O 2.68, O 2.74, O 2.85, O 2.89, O 3.00, O 3.00, O 3.12, O 3.25", "guest's_Bader_charge_e": 0.91, "cell's_moment_μB": 0, "film's_strain_energy_eV": 0.25, "atoms_within_3.6_Å_of_the_guest_xyz": "O -0.28 -0.67 -2.58; O 0.01 1.83 2.05; O 2.42 0.03 1.50; O 1.61 -1.87 -1.51; O -2.10 -1.18 1.80; O 2.57 1.40 -0.69; O 0.46 -0.96 2.94; O -1.56 2.85 0.10; Si -1.35 2.65 1.69; O 1.82 -2.79 1.03; Si 0.96 -1.65 -3.00; Si 3.24 1.25 0.80; O -2.19 1.14 -2.58"}, "highest_top": {"distance_from_the_lowest_site_Å": 5.2, "film's_bonds_changed_since_then": "none", "neighbours_Å": "O 2.33, O 2.44, O 2.59, O 2.63, O 2.66, Si 2.67, O 2.85", "guest's_Bader_charge_e": 0.85, "cell's_moment_μB": 0, "film's_strain_energy_eV": 1.19, "atoms_within_3.6_Å_of_the_guest_xyz": "O -0.41 -2.22 -0.60; O 0.00 2.28 -0.86; O 2.06 -1.54 0.33; O -1.85 1.67 0.84; O 0.58 -0.95 2.41; Si -0.50 2.53 0.66; O 0.45 2.08 1.90; Si 1.09 -2.73 -0.25; Si 2.08 -1.44 1.98; Si -1.76 -2.79 -1.33"}, "hops": [{"top_eV": 2.84, "neighbours_at_the_top_Å": "O 2.33, O 2.44, O 2.59, O 2.63, O 2.66, Si 2.67, O 2.85", "next_site_eV": 1.3, "neighbours_there_Å": "O 2.46, O 2.59, O 2.67, O 2.68, O 2.71, O 2.88, O 2.94, O 3.20", "guest_moves_Å": 7.2, "film's_largest_move_Å": 0.3}, {"top_eV": 2.33, "neighbours_at_the_top_Å": "O 2.48, O 2.50, O 2.53, O 2.77, O 2.83, O 2.91, O 3.00", "next_site_eV": 0.0, "neighbours_there_Å": "O 2.68, O 2.74, O 2.85, O 2.89, O 3.00, O 3.00, O 3.12, O 3.25", "guest_moves_Å": 4.8, "film's_largest_move_Å": 0.3, "lesser_sites_passed": 1}], "film's_bonds_changed_at_the_end": "none", "lasting_change_in_the_film_eV": 0.0}}, "cell 2": {"search": "196 pulls and 5 bands met 32 sites and 6 converged saddles, in 5,135 force calls, of which the last 3,693 gained little or nothing.", "r²SCAN": {"lowest_site": {"film's_bonds_changed": {"broken": {"Hf–O": 1}, "made": {"Hf–O": 1}}, "neighbours_Å": "O 2.63, O 2.76, O 2.85, O 2.91, O 2.96, O 3.10, O 3.15", "guest's_Bader_charge_e": 0.9, "cell's_moment_μB": 0, "film's_strain_energy_eV": 0.38, "atoms_within_3.6_Å_of_the_guest_xyz": "O -1.69 0.12 -2.01; O 2.12 1.47 -0.98; O -1.37 1.93 1.59; O 2.77 -0.85 -0.23; O -0.55 -0.18 2.90; O 1.15 -2.88 0.01; Si 2.69 0.05 -1.59; O 1.65 -0.59 -2.62; O -3.41 0.24 0.46; Hf -2.61 0.45 2.23; O -0.51 3.43 -0.39; O -2.59 -2.40 -0.50"}, "highest_top": {"distance_from_the_lowest_site_Å": 5.2, "film's_bonds_changed_since_then": {"broken": {"Hf–O": 3}, "made": {"Hf–O": 2}}, "neighbours_Å": "O 2.42, O 2.55, O 2.66, O 2.71, O 2.76, O 2.81, O 3.06", "guest's_Bader_charge_e": 0.85, "cell's_moment_μB": 0, "film's_strain_energy_eV": 1.84, "atoms_within_3.6_Å_of_the_guest_xyz": "O 1.90 -1.20 0.91; O -1.79 1.78 0.31; O -2.18 -0.51 -1.44; O -0.27 1.79 -2.02; O 0.46 2.26 1.52; O -1.37 0.51 2.41; Si -1.13 1.98 1.77; O 0.17 -1.37 -2.73; Hf -1.07 0.03 -2.93; Hf 2.18 -2.37 -0.60; Si -0.62 -0.53 3.43; O 0.90 -0.01 3.45"}, "hops": [{"top_eV": 0.84, "neighbours_at_the_top_Å": "O 2.38, O 2.52, O 2.63, O 2.78, O 3.06, O 3.14", "next_site_eV": 0.09, "neighbours_there_Å": "O 2.62, O 2.63, O 2.70, O 2.70, O 2.73, O 2.81, O 2.92, O 3.08", "guest_moves_Å": 3.9, "film's_largest_move_Å": 0.3, "lesser_sites_passed": 1}, {"top_eV": 2.45, "neighbours_at_the_top_Å": "O 2.42, O 2.55, O 2.66, O 2.71, O 2.76, O 2.81, O 3.06", "next_site_eV": 1.01, "neighbours_there_Å": "O 2.61, O 2.65, O 2.67, O 2.67, O 2.68, O 2.92, O 2.94, O 3.03, O 3.10, O 3.12", "guest_moves_Å": 4.5, "film's_largest_move_Å": 0.2}, {"top_eV": 2.29, "neighbours_at_the_top_Å": "O 2.33, O 2.37, O 2.57, O 2.77, O 2.82, O 3.00, O 3.13", "next_site_eV": 0.36, "neighbours_there_Å": "O 2.58, O 2.62, O 2.70, O 2.76, O 2.85", "guest_moves_Å": 4.4, "film's_largest_move_Å": 0.2}], "film's_bonds_changed_at_the_end": "none", "lasting_change_in_the_film_eV": 0.0}}, "cell 3": {"search": "4 paths that a learned potential proposed, 480 pulls (6 of them drawing together atoms of the film that had lost a bond) and 13 bands met 41 sites and 22 converged saddles, in 13,125 force calls, of which the last 7,183 gained little or nothing.", "r²SCAN": {"lowest_site": {"film's_bonds_changed": {"broken": {"Hf–O": 1, "Si–O": 1}, "made": {"Si–O": 1}}, "neighbours_Å": "O 2.87, O 2.93, O 3.01, O 3.18, O 3.23", "guest's_Bader_charge_e": 0.91, "cell's_moment_μB": 0, "film's_strain_energy_eV": 0.04, "atoms_within_3.6_Å_of_the_guest_xyz": "O -1.72 1.42 1.80; O 2.68 1.09 0.46; O -1.14 -1.23 2.50; O 0.45 0.03 -3.15; O 0.23 3.09 0.91; Si -1.34 2.83 1.13; O -0.28 -3.06 -1.34; O 0.38 2.46 -2.25; O 1.53 1.57 2.62; O -2.67 -2.20 0.56; O 1.71 -1.05 2.89"}, "highest_top": {"distance_from_the_lowest_site_Å": 10.6, "film's_bonds_changed_since_then": "none", "neighbours_Å": "O 2.37, O 2.38, O 2.46, O 2.56, O 2.84, O 2.91, O 3.01", "guest's_Bader_charge_e": 0.81, "cell's_moment_μB": 0, "film's_strain_energy_eV": 0.72, "atoms_within_3.6_Å_of_the_guest_xyz": "O 1.24 -0.83 -1.85; O -1.53 1.79 0.33; O -0.23 0.66 2.36; O 1.42 -1.49 1.52; O -2.15 -0.68 -1.73; Si -1.61 1.45 1.91; Si 1.10 -0.26 2.67; O -0.84 1.32 -2.45; O 2.07 2.14 0.49; Hf -0.23 -0.54 -3.07; Hf 2.42 -2.01 -0.62; Hf -2.62 1.33 -1.30; O -2.76 0.34 1.93; O -0.86 -2.61 -2.16; O 2.41 0.64 2.53; Si -2.36 -2.27 -1.47; O -2.60 -2.48 0.10; O 3.50 -0.34 -0.75"}, "hops": [{"top_eV": 0.57, "neighbours_at_the_top_Å": "O 2.40, O 2.41, O 2.49, O 2.90", "next_site_eV": 0.37, "neighbours_there_Å": "O 2.45, O 2.54, O 2.62, O 2.98, O 3.08, O 3.09, O 3.21", "guest_moves_Å": 4.6, "film's_largest_move_Å": 0.2}, {"top_eV": 0.71, "neighbours_at_the_top_Å": "O 2.35, O 2.57, O 2.58, O 2.70, O 2.85", "next_site_eV": 0.28, "neighbours_there_Å": "O 2.54, O 2.56, O 2.58, O 2.64, O 2.69, O 3.05, O 3.07", "guest_moves_Å": 2.8, "film's_largest_move_Å": 0.3}, {"top_eV": 1.21, "neighbours_at_the_top_Å": "O 2.39, O 2.52, O 2.61, O 2.97, O 3.07, O 3.13", "next_site_eV": 1.05, "neighbours_there_Å": "O 2.46, O 2.52, O 2.66, O 2.73, O 2.79, O 2.81, O 3.15", "guest_moves_Å": 3.6, "film's_largest_move_Å": 0.2}, {"neighbours_at_the_top_Å": "O 2.37, O 2.38, O 2.46, O 2.56, O 2.84, O 2.91, O 3.01", "next_site_eV": 2.26, "neighbours_there_Å": "O 2.39, O 2.43, O 2.53, O 2.66, O 2.78, O 2.83, O 2.89, O 2.93, O 2.97, O 3.00", "guest_moves_Å": 4.2, "film's_largest_move_Å": 0.7}], "film's_bonds_changed_at_the_end": {"made": {"Hf–O": 1}}, "lasting_change_in_the_film_eV": 0.0}}}, "doubts": ["Some of these results are doubtful; see the notes after them."], "notes_on_the_results": {"doubts": ["In cell 3 a clearly lower chain also goes 10 Å, but was followed only as far as a shallow site, so the barrier may be too high."]}, "run_times": ["further relaxations at one charge, in r²SCAN at the searches' cutoff, in our DFT code, 3 runs (109 atoms): 64 to 73 s each on one H100.", "a stretch of the search for hops, in r²SCAN at the searches' cutoff, in our DFT code, 5 runs (109 atoms): 336 to 1,262 s each on one H100.", "searches for saddles and their ends with a learned potential, and not DFT, 4 runs (109 atoms): 357 to 636 s each on one shared H100.", "saddles from proposed paths, in r²SCAN at the searches' cutoff, in our DFT code, 2 runs (109 atoms): 34 to 265 s each on one H100.", "single points in r²SCAN, with the search for lower states, in our DFT code, 8 runs (108 to 109 atoms): 176 to 700 s each on 8 vCPUs (AMD EPYC 9755).", "single points in r²SCAN, then r²SCAN+rVV10, then PBEsol, with the search for lower states, in our DFT code, 7 runs (109 atoms): 142 to 299 s each on 8 vCPUs (AMD EPYC 9755).", "single points in HSE06, then DD-PBE0, with the search for lower states, in our DFT code, 7 runs (109 atoms): 17 to 23 s each on one H100.", "relaxations of the film with the guest taken out, in r²SCAN at the searches' cutoff, in our DFT code, 3 runs (108 atoms): 208 to 254 s each on 4 vCPUs (AMD EPYC 9755).", "single point with r²SCAN, then the RPA, in our DFT code, 2 runs (109 atoms): 43 to 49 s each on one H100."]}